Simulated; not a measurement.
{"formula": "MgZnSe2", "space_group": "Pmc2_1", "property": "doping limits", "method": {"name": "r²SCAN+rVV10 supercells of the charged native defects, at one k-point, corrected for their size, and set against HSE06's band edges", "program": "VASP 6.6.1, with our DFT code for the band edges and the permittivity, and pydefect 0.10.1 for the correction", "known_error": "Where two crystals' limits differed by 0.75 eV or more, the one with the lower value had reached the higher measured carrier density in 26 of 26 p-type pairs, mostly against three oxides, and 36 of 47 n-type ones, and in wide gaps the limits can be too hopeful by 0.7 eV or more."}, "notes": ["The limits are from vacancies of Mg, Zn and Se; interstitial Mg, Zn and Se; the antisites Se on Mg, Se on Zn, Mg on Se and Zn on Se. Net charges are in brackets, with any spin. With its electrons paired, each is taken at its usual charges, or, if it has none, at growing charges of both signs, up to one that is too great for it, and beyond 4 only as far as its ions' full charges lead. Unpaired electrons are tried where one of those states has a level for them. A listed state needn't be the defect's stable one anywhere in the gap, and at a high charge may include carriers that the host traps beside it. The supercell has 48 atoms, and its images lie 9.8 Å apart. There, at one mean-value k-point, away from Γ, VASP relaxed 75 defect structures with PBEsol, and then, with r²SCAN+rVV10, each defect's best at each charge that it held. A relaxation stops, often at its first step in the second functional, once it is predicted to gain under 4 meV more in the first or 8 meV in the second, and that gain is counted. One that runs out of steps may have up to 50 meV left. The size correction (after Kumagai and Oba) uses a static permittivity of 7.6 to 8.1 by axis.", "A limit is the Fermi level at which the first of these native defects costs nothing, and says nothing of whether a dopant dissolves or is shallow.", "The remaining notes are on the crystal's structure and ground state.", "The gap in r²SCAN+rVV10 is typically 20 to 30% too narrow, by our tests."], "caution": "Some of these results are doubtful; see the notes after them.", "values": {"host_band_gap_eV": 3.0, "p_type_limit_above_valence_band_eV": 0.03, "n_type_limit_below_conduction_band_eV": -0.05, "growth_for_these_limits": "the best for each doping"}, "structure": {"cell": {"a": 4.081, "b": 7.11, "c": 6.685}, "sites": [["Mg", "2a", 0, 0.1706, 0], ["Zn", "2b", 0.5, 0.3363, 0.4994], ["Se", "2a", 0, 0.1738, 0.3841], ["Se", "2b", 0.5, 0.3436, 0.8662]], "relaxed_in": "r²SCAN+rVV10", "starting_structure": "a calculated one from the Alexandria database"}, "ground_state": {"method": "r²SCAN+rVV10", "program": "our DFT code", "energy_above_hull_meV_per_atom": 27, "magnetic_order": "none"}, "notes_on_the_results": {"notes": ["Aligned by the mean electrostatic potential, HSE06's valence-band top lies 0.33 eV below r²SCAN+rVV10's, and its conduction-band bottom 0.18 eV above r²SCAN+rVV10's, whose gap is 2.49 eV with the supercell's settings. The chemical potentials are bounded by the crystal's competing phases, calculated in our DFT code with r²SCAN+rVV10 at 0 K. Any lower form of its own formula is ignored. These energies put the crystal 27 meV per atom above its competing phases of other formulas, which is within the functional's error, so it is taken as level with them, which narrows the chemical potentials' range or fixes them.", "p-type limit: 0.03 eV, counted from the valence-band top into the gap. With the Fermi level there, interstitial Mg (2+) costs nothing. The mean of this limit and that from DD-RSH-CAM's edge is too near zero to tell whether p-type doping is hindered. This is with chemical potentials, counted from the elements at 0 K, of −2.88 eV for Mg, −1.59 eV for Zn and −0.07 eV for Se, in equilibrium with solid MgSe from the Materials Project, solid ZnSe from the Materials Project and solid MgSe₂ from the Materials Project.", "In that growth, with the Fermi level at the valence-band top, the formation energies, in the order in which the donors would pin it, are −0.07 eV for interstitial Mg (2+), 0.43 eV for Se on Mg (2+), 0.48 eV for interstitial Zn (2+), 0.63 eV for Se on Zn (2+), 0.84 eV for the Se vacancy (2+), 2.45 eV for Mg on Se (4+), 2.93 eV for Zn on Se (4+), 0.86 eV for Se on Mg (+, spin 1/2), 0.95 eV for Se on Zn (+, spin 1/2), 3.29 eV for Mg on Se (3+, spin 1/2), 3.43 eV for Zn on Se (3+, spin 1/2), 3.16 eV for Zn on Se (2+), 3.76 eV for Mg on Se (2+), 1.99 eV for interstitial Zn (+, spin 1/2), 2.99 eV for interstitial Mg (+, spin 1/2), 4.65 eV for Zn on Se (+, spin 1/2) and 5.87 eV for Mg on Se (+, spin 1/2). Where a defect costs more at a greater charge, by these energies it never takes that charge with the Fermi level in the gap. Interstitial Mg (2+) has 6 Se at 2.68 to 2.88 Å, 2 Zn at 2.81 Å and 1 Mg at 2.94 Å.", "n-type limit: −0.05 eV, counted from the conduction-band bottom into the gap, and so inside the band. Only with the Fermi level there would the Mg vacancy (2−) cost nothing. In a gap this wide, the error in that edge leaves it open whether n-type doping is hindered. This is with chemical potentials, counted from the elements at 0 K, of −1.29 eV for Mg, 0.00 eV for Zn and −1.66 eV for Se, in equilibrium with elemental Zn, solid MgSe from the Materials Project and solid ZnSe from the Materials Project.", "In that growth, with the Fermi level at the conduction-band bottom, the formation energies, in the order in which the acceptors would pin it, are 0.11 eV for the Mg vacancy (2−), 0.17 eV for the Zn vacancy (2−), 2.18 eV for interstitial Se (2−), 2.36 eV for the Se vacancy (2−), 3.56 eV for the Se vacancy (3−, spin 1/2), 5.27 eV for Zn on Se (4−), 4.03 eV for Zn on Se (3−, spin 1/2), 2.91 eV for Se on Mg (2−), 3.29 eV for Zn on Se (2−), 6.82 eV for Mg on Se (4−), 5.57 eV for Mg on Se (3−, spin 1/2), 1.89 eV for the Zn vacancy (−, spin 1/2), 2.19 eV for the Mg vacancy (−, spin 1/2), 2.31 eV for the Se vacancy (−, spin 1/2), 4.78 eV for Mg on Se (2−), 2.99 eV for Zn on Se (−, spin 1/2), 3.10 eV for interstitial Se (−, spin 1/2), 3.88 eV for Mg on Se (−, spin 1/2) and 3.92 eV for Se on Mg (−, spin 1/2). Where a defect costs more at a greater charge, by these energies it never takes that charge with the Fermi level in the gap. For Se on Mg (4−) there is only a rough estimate from PBEsol, by which it would pin the Fermi level later. Around the Mg vacancy (2−), its 4 nearest Se (at first 2.56 Å away) move about 0.15 Å inwards.", "HSE06 often falls short in a gap this wide. DD-RSH-CAM, a hybrid whose exact exchange follows the crystal's screening in r²SCAN, puts the band edges 3.8 eV apart, by our DFT code and without spin–orbit coupling. With its edges in place of HSE06's, the same defects would give a p-type limit of 0.45 eV and an n-type limit of 0.33 eV. In our tests on four oxides and nitrides, published n-type limits lay within about 0.2 eV of DD-RSH-CAM's, and three p-type ones between the two hybrids'.", "Se on Mg (4+), Se on Mg (3+), Se on Zn (4+) and Se on Zn (3+) are left out, since each doesn't hold that charge here, and takes electrons from the valence band or from distant atoms. Whether a defect holds a charge was tested only in PBEsol or r²SCAN, so a state that is left out might be held with the Fermi level between r²SCAN's band edge and HSE06's. The p-type limit lies beyond r²SCAN's own band edge, so such a state could pin the Fermi level sooner. A hole or an electron in a wide orbital that is made of a band's own states is taken to move with that band's edge from r²SCAN to HSE06. The formation energies above include that change, which is 0.18 eV for interstitial Mg (+, spin 1/2), 0.33 eV for the Mg vacancy (−, spin 1/2) and 0.18 eV for Mg on Se (3−, spin 1/2).", "Another form of this crystal is 3 meV per atom lower, so this one may be unstable to a distortion that this supercell can't hold."]}, "run_times": {"this_property": ["Our DFT code, r²SCAN single point, 2 runs (8 atoms): 7 s (54 k-points) and 10 s (192 k-points) on 4 vCPUs (AMD EPYC).", "Our DFT code, r²SCAN single point with band energies, 2 runs (8 atoms, 54 k-points): 8 s (bands at 4 k-points) and 16 s (bands at 78 k-points) on 4 vCPUs (AMD EPYC).", "Our DFT code, HSE06 single point (8 atoms, 54 k-points): 43 s on 16 vCPUs (Intel Xeon).", "Our DFT code, r²SCAN single point with band energies (8 atoms, 108 k-points, bands at 4 k-points): 7 s on 4 vCPUs (AMD EPYC).", "Our DFT code, r²SCAN DFPT Γ-point phonons, permittivity and Born charges with their ground state (8 atoms, 90 k-points, further k-points of its own for the field's response): 95 s on 16 vCPUs (Intel Xeon).", "pydefect, finite-size charge corrections, 111 runs: 1 to 4 s each on 4 vCPUs, summing to 4.0 min.", "Our DFT code, r²SCAN DFPT permittivity and Born charges with their ground state (8 atoms, 90 k-points, further k-points of its own for the field's response): 32 s on 16 vCPUs (AMD EPYC).", "Our DFT code, RPA@r²SCAN dielectric matrix at one q-point with its ground state (8 atoms, 2 k-points, 809 empty bands, 150 eV screening cutoff): 14 s on 16 vCPUs (Intel Xeon).", "Our DFT code, DD-RSH-CAM single point (8 atoms, 54 k-points): 24 s on 16 vCPUs (AMD EPYC).", "Its runs, timed or not, include those on the perfect crystal, and any on an element, but not those behind its hull of competing phases."]}}